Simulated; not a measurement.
{"formula": "CsPmIn2Br6", "space_group": "R3", "property": "band gap", "method": {"name": "HSE06, without phonons or spin–orbit coupling", "program": "our DFT code", "known_error": "In our tests on six semiconductors with 4f electrons in the core, HSE06's gap was narrower than the measured one, mostly an edge of absorption, by 0.35 eV on average and by up to 0.6."}, "notes": ["HSE06's band edges were sought on its k-mesh, at points where the ground state's bands lie at or near their edges, and where its own levels pointed to a narrower gap. So a place that symmetry doesn't fix is usually taken from those bands, and is only rough.", "Real 4f levels can lie within the gap, and absorb light below it.", "The gap with spin–orbit coupling isn't calculated, since our PAW files with 4f electrons in the core are only scalar-relativistic.", "Spin–orbit coupling, which is left out, may narrow this gap.", "Coordinates of k are in the reciprocal axes of the conventional cell.", "The remaining notes are on the crystal's structure and ground state.", "Pm is calculated as trivalent, with its 4f electrons held in the core, so their moment and levels are left out. Its PAW file is pslibrary's, regenerated with an added f projector that was set by agreement with VASP."], "caution": "The crystal's structure or ground state is in some doubt; see the notes after the results.", "structure": {"cell": {"a": 8.382, "c": 19.007}, "sites": [["Cs", "3a", 0, 0, 0], ["Pm", "3a", 0, 0, 0.4584], ["In", "3a", 0, 0, 0.2389], ["In", "3a", 0, 0, 0.7643], ["Br", "9b", 0.0559, 0.318, 0.5339], ["Br", "9b", 0.0459, 0.7667, 0.3565]], "relaxed_in": "r²SCAN+rVV10", "starting_structure": "a calculated one from the Alexandria database"}, "values": {"band_gap_eV": 3.78, "gap_type": "indirect", "valence_top_at": "Γ", "conduction_bottom_at": "near k = (0.54, −0.36, 0.86)", "least_direct_gap_eV": 4.01, "least_direct_gap_at": "near k = (0.54, −0.36, 0.86)", "band_gap_with_spin_orbit_eV": null}, "ground_state": {"method": "r²SCAN+rVV10", "program": "our DFT code", "energy_above_hull_meV_per_atom": 76, "band_gap_eV": 3.3, "magnetic_order_without_4f_moments": "none"}, "notes_on_the_results": {"notes": ["The remaining notes are on the crystal's structure and ground state.", "The crystal's relaxation moved far from the starting structure."]}, "run_times": {"this_property": ["Our DFT code, HSE06 single point with band energies (10 atoms, 16 k-points, bands at 4 k-points): 41 s on 16 vCPUs (AMD EPYC)."]}}